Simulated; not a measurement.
{"formula": "Sr2Mn2O5", "space_group": "Cmmm", "property": "effective masses", "method": {"name": "r²SCAN+U without spin–orbit coupling or phonons, as the bare bands' conductivity masses, averaged over each edge's carriers at 300 K", "program": "The DFT code and BoltzTraP2 26.3.1", "known_error": "We have no test on magnets, whose masses depend strongly on the functional and the U."}, "notes": ["A carrier's mass is the harmonic mean over directions.", "The distance to the next band is the least at one k-point, among the states within 0.1 eV of the edge.", "The moments are held in their order, which a real crystal may have lost at 300 K. Another order, even of nearly the same energy, can halve or double a heavy mass.", "These masses can depend strongly on the U, and with the same U two codes differed by a quarter in one of our tests. Real carriers in such a crystal may hop as small polarons, which are left out.", "The remaining notes are on the crystal's structure and ground state.", "In our tests on oxides, the gap in r²SCAN with a U missed measured ones by 0.5 eV on average, and was about as often too wide as too narrow.", "r²SCAN+U can choose the wrong magnetic order, or give one to a crystal that really has none."], "caution": "Some of these results are doubtful; see the notes after them.", "structure": {"cell": {"a": 7.709, "b": 8.257, "c": 3.65}, "sites": [["Sr", "4e", 0.25, 0.25, 0], ["Mn", "2c", 0.5, 0, 0.5], ["Mn", "2d", 0, 0, 0.5], ["O", "2a", 0, 0, 0], ["O", "4h", 0.257, 0, 0.5], ["O", "4j", 0, 0.2732, 0.5]], "relaxed_in": "r²SCAN+U (U = 1.7 eV on Mn)", "starting_structure": "a calculated one from the Materials Project"}, "values": {"electron_mass_mₑ": 1.5, "electron_masses_by_direction_mₑ": {"along a": 0.83, "along c": 1.7, "along b": 4.2}, "electron_density_of_states_mass_mₑ": 2.1, "effective_density_of_conduction_states_at_300_K_per_cm3": 7.6e+19, "distance_to_the_next_conduction_band_of_its_spin_eV": 0.26, "hole_mass_mₑ": 0.68, "hole_masses_by_direction_mₑ": {"along b": 0.28, "along a": 1.4, "along c": 8.7}, "hole_density_of_states_mass_mₑ": 2.2, "effective_density_of_valence_states_at_300_K_per_cm3": 8.1e+19, "distance_to_the_next_valence_band_of_its_spin_eV": 0.87}, "ground_state": {"method": "r²SCAN+U", "program": "dft", "energy_above_hull_meV_per_atom": 66, "magnetic_order": "antiferromagnetic"}, "notes_on_the_results": {"notes": ["The gap of these bands, 1.15 eV, is well under HSE06's, 2.13, but HSE06 can overstate the gaps of such compounds, so either may be the nearer.", "The magnetic cell is twice as large as the crystal's primitive cell. That folds the bands, so the next band can be the same one, brought from another wavevector.", "The remaining notes are on the crystal's structure and ground state.", "The crystal lies 66 meV per atom above another structure of this formula, a measured one (COD 1001352) in space group Pbam."]}, "run_times": {"this_property": ["r²SCAN+U single point with band energies, 6 runs (18 atoms, 192 k-points, spin-polarised): from 14 s (bands at 46 k-points) to 70 s (bands at 265 k-points) on 16 vCPUs, summing to 5.1 min.", "BoltzTraP2, band interpolation and Boltzmann transport (18 atoms, 6 bands, 800 irreducible k-points): 19 s on 4 vCPUs (AMD EPYC).", "Together these used 83 vCPU-minutes."]}}